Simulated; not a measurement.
{"material": "Fm-3m YSe(100) on Fd-3m LaNi₂(100)", "family": "joints between two conductors", "design": {"substrate": "LaNi2", "film": "YSe", "fit": 1}, "method": "One abrupt interface between two stoichiometric slabs in vacuum, at 0 K, with the film strained to the substrate. Each crystal was relaxed beforehand in r²SCAN+rVV10 in VASP. The learned potential PET-MAD ranked its faces and endings, and with D3 chose the arrangement, and but for a ferromagnet set the film's thinning and inner displacements and each slab's far face, which DFT holds as they are. r²SCAN+rVV10 in our DFT code (PAW, 480 eV, dipole correction) relaxed up to 6 Å on each side of the interface, and the same atoms of each slab alone, for up to three pairs of endings. The values are those of the pair with the highest work of separation less what its two cuts cost in the potential.", "check_against_measurements": {"summary": "The works were compared with published values for 30 pairs. The 6 pairs of solid elements, whose values rest on estimated surface energies, were 0.27 J/m² off (root mean square), but the 24 of a metal on a carbide, nitride or boride, mostly measured as liquid drops and then raised by 28% (the median by which the solid metals' calculated surface energies exceed their liquids' measured surface tensions), were 1.3 J/m² too high on average, and their differences hardly beat predicting none (1.15 against 1.26 J/m²). The work functions of 41 faces, nearly all of elements, were 0.31 eV off, and 0.11 eV too low on average. Works between other compounds, and the distance, are unchecked. About a fifth of the library was added after this comparison: most of its magnets, ordered alloys and semimetals, every crystal of over 24 atoms, and those with Pr, Nd or a noble gas.", "properties": {"work of separation": {"bar": "missed, with an error in a change of 1.18 J/m², against a bar of 0.45 and 1.44 for predicting no change", "least_change_taken_as_resolved": "1.45 J/m²"}, "contact potential": {"bar": "missed, with an error in a change of 0.41 eV, against a bar of 0.30 and 0.82 for predicting no change", "least_change_taken_as_resolved": "0.45 eV"}}}, "known_limit": "Where a line on other endings gives only their values, their warnings weren't printed. Such an ending may have a field, charge in its bands, next to no gap or rearranged atoms, as about half of those in a test of junctions did.", "warnings": ["Nothing tests whether the two crystals would react, or whether this interface could be grown. Other faces, endings or oxygen contents can give very different values."], "substrate": {"formula": "LaNi2", "space_group": "Fd-3m", "lattice_lengths_A": [7.277, 7.277, 7.277], "face": "(100)", "cells_in_the_ending": 1, "outer_planes_before_relaxing": "Ni₂, La at 0.9 Å, Ni₂ at 1.8 Å, La at 2.7 Å", "bare_work_function_eV": 3.47}, "film": {"formula": "YSe", "space_group": "Fm-3m", "lattice_lengths_A": [5.742, 5.742, 5.742], "face": "(100)", "cells_in_the_ending": 1, "outer_planes_before_relaxing": "YSe, YSe at 2.9 Å", "bare_work_function_eV": 2.71}, "fit": "8 cells of YSe(100) on 5 of LaNi₂(100), with [010] along [01-3], in 132.4 Å² and 185 atoms; the film is strained by +0.2% and +0.2% in the plane and +0.2% along its normal", "values": {"work_of_separation_J_per_m2": 1.52, "shortest_distance_across_A": 2.38, "contact_potential_eV": -0.76}, "standard_errors": {}, "definitions": {"work_of_separation_J_per_m2": "The energy to part the interface into two relaxed slabs, with the film still strained.", "shortest_distance_across_A": "The shortest distance between an atom of the substrate and one of the film.", "contact_potential_eV": "The film's work function less the substrate's, on the bare faces that join."}, "search": ["the learned potential PET-MAD, with D3's dispersion, relaxed 30 placings of 3 pairs of endings, and has a work of separation of 1.61 J/m² for this one", "LaNi₂ ends, before relaxing and in one cell of its face, in Ni₂, La at 0.9 Å, Ni₂ at 1.8 Å, La at 2.7 Å", "YSe ends, before relaxing and in one cell of its face, in YSe, YSe at 2.9 Å"], "other_endings": ["in the same DFT with LaNi₂ ending in La, Ni at 0.9 Å, Ni₂ at 2.7 Å, which ranks 0.23 J/m² behind: contact potential −0.19 eV and work of separation 1.32 J/m²", "in the same DFT with LaNi₂ ending in La, Ni₂ at 0.9 Å, La at 1.8 Å, Ni₂ at 2.7 Å, which ranks 0.39 J/m² behind: contact potential +0.10 eV and work of separation 1.01 J/m²"], "bonding": "shortest distance across 2.38 Å (Se–Ni, the film's atom first); contacts within 1.17 times their covalent radii and 0.7 Å of both atoms' shortest: Se–Ni 6.0 per nm² at 2.38–2.85 Å, Y–Ni 9.1 per nm² at 2.54–3.22 Å, Se–La 5.3 per nm² at 3.01–3.78 Å, Y–La 3.0 per nm² at 3.41–3.42 Å", "structure": {"cell_A": [[5.145, 10.291, 0.0], [-10.291, 5.145, 0.0], [0.0, 0.0, 40.32]], "symbols": "La Ni Ni La Ni Ni La Ni Ni La Ni Ni La Ni Ni La Ni Ni La Ni Ni La Ni Ni La Ni Ni La Ni Ni La Ni Ni La Ni Ni La Ni Ni La Ni Ni La Ni Ni La Ni Ni La Ni Ni La Ni Ni La Ni Ni La Ni Ni La Ni Ni La Ni Ni La Ni Ni La Ni Ni La Ni Ni La Ni Ni La Ni Ni La Ni Ni La Ni Ni La Ni Ni La Ni Ni La Ni Ni La Ni Ni La Ni Ni La Ni Ni Y Se Y Se Y Se Y Se Y Se Y Se Y Se Y Se Y Se Y Se Y Se Y Se Y Se Y Se Y Se Y Se Y Se Y Se Y Se Y Se Y Se Y Se Y Se Y Se Y Se Y Se Y Se Y Se Y Se Y Se Y Se Y Se Y Se Y Se Y Se Y Se Y Se Y Se Y Se Y Se", "substrate_atoms": 105, "positions_from_the_learned_potential_A": [[-2.57, 5.13, 7.35], [-5.15, 9.04, 8.45], [-5.15, 6.39, 8.44], [-2.57, 7.71, 9.21], [-1.34, 5.14, 10.11], [-3.81, 5.14, 10.1], [-5.14, 7.72, 11.05], [-2.57, 6.44, 11.93], [-2.57, 9.0, 11.93], [-5.15, 5.15, 12.84], [-3.86, 7.72, 13.74], [-1.29, 7.72, 13.74], [-2.59, 5.06, 14.64], [-5.12, 8.97, 15.53], [-5.14, 6.42, 15.58], [-2.55, 7.62, 16.36], [-1.33, 5.16, 17.42], [-3.96, 5.08, 17.38], [-5.09, 7.8, 18.48], [-2.69, 6.4, 19.09], [-2.54, 8.98, 18.65], [-2.57, 10.28, 7.35], [-5.15, 14.18, 8.45], [-5.15, 11.53, 8.44], [-2.57, 12.85, 9.21], [-1.34, 10.29, 10.11], [-3.81, 10.29, 10.1], [-5.14, 12.86, 11.05], [-2.57, 11.58, 11.93], [-2.57, 14.14, 11.93], [-5.15, 10.29, 12.84], [-3.86, 12.86, 13.74], [-1.29, 12.86, 13.74], [-2.56, 10.33, 14.67], [-5.14, 14.16, 15.58], [-5.16, 11.62, 15.53], [-2.6, 12.94, 16.52], [-1.22, 10.31, 17.19], [-3.9, 10.35, 17.22], [-5.19, 12.82, 18.47], [-2.62, 11.43, 19.06], [-7.71, 3.91, 19.14], [-7.72, 5.13, 7.35], [0.0, 3.89, 8.45], [-0.0, 1.24, 8.44], [-7.72, 7.71, 9.21], [-6.49, 5.14, 10.11], [-8.95, 5.14, 10.1], [0.0, 2.57, 11.05], [-7.72, 6.44, 11.93], [-7.72, 9.0, 11.93], [0.0, 0.0, 12.84], [-9.0, 7.72, 13.74], [-6.43, 7.72, 13.74], [-7.71, 5.14, 14.67], [-0.05, 3.83, 15.55], [0.02, 1.32, 15.59], [-7.67, 7.64, 16.52], [-6.37, 5.11, 17.39], [-9.05, 5.18, 17.38], [0.08, 2.94, 18.47], [-7.71, 6.37, 19.14], [-7.66, 9.15, 19.05], [-7.72, 10.28, 7.35], [0.0, 9.04, 8.45], [-0.0, 6.39, 8.44], [2.57, 7.71, 9.21], [-6.49, 10.29, 10.11], [1.34, 5.14, 10.1], [0.0, 7.72, 11.05], [2.57, 6.44, 11.93], [2.57, 9.0, 11.93], [-0.0, 5.15, 12.84], [1.29, 7.72, 13.74], [-6.43, 12.86, 13.74], [-7.72, 10.24, 14.67], [0.04, 9.0, 15.53], [-0.03, 6.44, 15.54], [2.57, 7.81, 16.35], [-6.39, 10.25, 17.22], [1.22, 5.13, 17.2], [0.0, 7.74, 18.5], [2.55, 6.46, 18.64], [2.68, 9.04, 19.09], [2.57, 10.28, 7.35], [-5.15, 3.89, 8.45], [-0.0, 11.53, 8.44], [-2.57, 2.56, 9.21], [3.81, 10.29, 10.11], [1.34, 10.29, 10.1], [-5.14, 2.57, 11.05], [-2.57, 1.29, 11.93], [-2.57, 3.85, 11.93], [-0.0, 10.29, 12.84], [-3.86, 2.57, 13.74], [-1.29, 2.57, 13.74], [2.6, 10.38, 14.65], [-5.15, 3.83, 15.59], [0.06, 11.62, 15.54], [-2.57, 2.58, 16.57], [3.96, 10.37, 17.38], [1.34, 10.28, 17.39], [-0.08, 12.47, 18.47], [-2.36, 1.2, 19.17], [-2.79, 3.94, 19.17], [-6.42, 7.73, 32.58], [-3.85, 6.44, 32.97], [-3.85, 6.44, 30.0], [-6.43, 7.73, 29.85], [-6.43, 7.73, 27.06], [-3.86, 6.44, 27.06], [-3.91, 6.48, 24.21], [-6.49, 7.76, 24.24], [-6.72, 7.8, 21.43], [-4.02, 6.66, 21.33], [-3.85, 12.87, 32.58], [-1.28, 11.59, 32.97], [-1.28, 11.58, 30.0], [-3.86, 12.87, 29.85], [-3.86, 12.88, 27.06], [-1.28, 11.59, 27.06], [-1.21, 11.59, 24.21], [-3.8, 12.84, 24.24], [-3.57, 12.78, 21.43], [-1.01, 11.57, 21.34], [-5.14, 3.87, 32.58], [-2.57, 2.58, 32.97], [-2.57, 2.58, 30.0], [-5.14, 3.87, 29.85], [-5.14, 3.87, 27.06], [-2.57, 2.58, 27.06], [-2.57, 2.58, 24.1], [-5.12, 3.89, 24.13], [-5.13, 4.11, 21.22], [-2.58, 2.58, 21.12], [-1.28, 5.16, 32.58], [1.29, 3.87, 32.97], [1.29, 3.87, 30.0], [-1.28, 5.16, 29.85], [-1.28, 5.16, 27.06], [1.29, 3.87, 27.06], [1.21, 3.85, 24.21], [-1.35, 5.17, 24.16], [-1.47, 5.28, 21.24], [1.0, 3.86, 21.34], [-2.57, 9.02, 32.58], [0.01, 7.73, 32.97], [0.01, 7.73, 30.0], [-2.57, 9.01, 29.85], [-2.57, 9.02, 27.06], [0.0, 7.73, 27.06], [0.0, 7.72, 24.3], [-2.56, 9.04, 24.15], [-2.53, 9.09, 21.16], [0.0, 7.71, 21.54], [1.29, 10.3, 32.58], [3.87, 9.02, 32.97], [3.86, 9.01, 30.0], [1.29, 10.3, 29.85], [1.29, 10.3, 27.06], [3.86, 9.02, 27.06], [3.91, 8.97, 24.21], [1.35, 10.27, 24.17], [1.47, 10.16, 21.26], [4.02, 8.77, 21.33], [0.01, 1.3, 32.58], [-7.71, 5.16, 32.97], [-7.71, 5.15, 30.0], [0.0, 1.3, 29.85], [0.0, 1.3, 27.06], [-7.72, 5.16, 27.06], [-7.72, 5.15, 24.18], [-0.02, 1.27, 24.15], [-0.04, 1.04, 21.26], [-7.73, 5.15, 21.3], [2.58, 6.44, 32.58], [-5.14, 10.3, 32.97], [-5.14, 10.3, 30.0], [2.58, 6.44, 29.85], [2.58, 6.44, 27.06], [-5.14, 10.3, 27.06], [-5.14, 10.29, 24.21], [2.56, 6.41, 24.15], [2.54, 6.33, 21.15], [-5.14, 10.29, 21.35]], "relaxed_positions_A": [[-2.57, 5.13, 7.35], [-5.15, 9.04, 8.45], [-5.15, 6.39, 8.44], [-2.57, 7.71, 9.21], [-1.34, 5.14, 10.11], [-3.81, 5.14, 10.1], [-5.14, 7.72, 11.05], [-2.57, 6.44, 11.93], [-2.57, 9.0, 11.93], [-5.15, 5.15, 12.84], [-3.86, 7.72, 13.74], [-1.29, 7.72, 13.74], [-2.59, 5.07, 14.64], [-5.13, 8.98, 15.53], [-5.14, 6.43, 15.57], [-2.56, 7.64, 16.38], [-1.31, 5.16, 17.4], [-3.94, 5.08, 17.38], [-5.08, 7.76, 18.52], [-2.63, 6.43, 19.07], [-2.54, 9.01, 18.7], [-2.57, 10.28, 7.35], [-5.15, 14.18, 8.45], [-5.15, 11.53, 8.44], [-2.57, 12.85, 9.21], [-1.34, 10.29, 10.11], [-3.81, 10.29, 10.1], [-5.14, 12.86, 11.05], [-2.57, 11.58, 11.93], [-2.57, 14.14, 11.93], [-5.15, 10.29, 12.84], [-3.86, 12.86, 13.74], [-1.29, 12.86, 13.74], [-2.56, 10.36, 14.69], [-5.15, 14.15, 15.57], [-5.16, 11.6, 15.53], [-2.6, 12.95, 16.58], [-1.21, 10.31, 17.24], [-3.9, 10.34, 17.24], [-5.21, 12.84, 18.51], [-2.65, 11.44, 19.05], [-7.69, 3.92, 19.14], [-7.72, 5.13, 7.35], [0.0, 3.89, 8.45], [0.0, 1.24, 8.44], [-7.72, 7.71, 9.21], [-6.49, 5.14, 10.11], [-8.95, 5.14, 10.1], [0.0, 2.57, 11.05], [-7.72, 6.44, 11.93], [-7.72, 9.0, 11.93], [0.0, 0.0, 12.84], [-9.0, 7.72, 13.74], [-6.43, 7.72, 13.74], [-7.72, 5.14, 14.69], [-0.05, 3.83, 15.55], [0.01, 1.31, 15.59], [-7.69, 7.63, 16.58], [-6.36, 5.12, 17.4], [-9.07, 5.17, 17.4], [0.1, 2.94, 18.57], [-7.74, 6.37, 19.14], [-7.64, 9.14, 19.05], [-7.72, 10.28, 7.35], [0.0, 9.04, 8.45], [0.0, 6.39, 8.44], [2.57, 7.71, 9.21], [-6.49, 10.29, 10.11], [1.34, 5.14, 10.1], [0.0, 7.72, 11.05], [2.57, 6.44, 11.93], [2.57, 9.0, 11.93], [0.0, 5.15, 12.84], [1.29, 7.72, 13.74], [-6.43, 12.86, 13.74], [-7.73, 10.22, 14.69], [0.03, 9.0, 15.54], [-0.03, 6.43, 15.54], [2.56, 7.79, 16.38], [-6.39, 10.24, 17.24], [1.21, 5.13, 17.24], [0.0, 7.72, 18.52], [2.54, 6.43, 18.7], [2.63, 9.01, 19.07], [2.57, 10.28, 7.35], [-5.15, 3.89, 8.45], [0.0, 11.53, 8.44], [-2.57, 2.56, 9.21], [3.81, 10.29, 10.11], [1.34, 10.29, 10.1], [-5.14, 2.57, 11.05], [-2.57, 1.29, 11.93], [-2.57, 3.85, 11.93], [0.0, 10.29, 12.84], [-3.86, 2.57, 13.74], [-1.29, 2.57, 13.74], [2.59, 10.37, 14.64], [-5.15, 3.83, 15.59], [0.05, 11.61, 15.56], [-2.57, 2.58, 16.59], [3.94, 10.36, 17.38], [1.31, 10.28, 17.4], [-0.09, 12.49, 18.57], [-2.4, 1.16, 19.15], [-2.74, 3.99, 19.15], [-6.43, 7.72, 32.64], [-3.86, 6.43, 33.04], [-3.86, 6.43, 30.07], [-6.43, 7.72, 29.92], [-6.43, 7.72, 27.13], [-3.86, 6.43, 27.13], [-3.91, 6.47, 24.2], [-6.48, 7.74, 24.33], [-6.72, 7.78, 21.51], [-4.06, 6.65, 21.34], [-3.86, 12.86, 32.64], [-1.29, 11.58, 33.04], [-1.29, 11.57, 30.07], [-3.86, 12.86, 29.92], [-3.86, 12.87, 27.13], [-1.29, 11.58, 27.13], [-1.23, 11.58, 24.23], [-3.81, 12.84, 24.33], [-3.58, 12.8, 21.51], [-1.02, 11.56, 21.38], [-5.14, 3.86, 32.64], [-2.57, 2.58, 33.04], [-2.57, 2.57, 30.07], [-5.15, 3.86, 29.92], [-5.15, 3.86, 27.13], [-2.58, 2.58, 27.13], [-2.58, 2.57, 24.03], [-5.13, 3.87, 24.28], [-5.13, 4.06, 21.43], [-2.58, 2.58, 21.06], [-1.28, 5.15, 32.64], [1.29, 3.86, 33.04], [1.29, 3.86, 30.07], [-1.29, 5.15, 29.92], [-1.29, 5.15, 27.13], [1.28, 3.86, 27.13], [1.22, 3.86, 24.24], [-1.34, 5.16, 24.26], [-1.52, 5.27, 21.35], [1.02, 3.88, 21.38], [-2.57, 9.01, 32.64], [0.0, 7.72, 33.04], [-0.0, 7.72, 30.07], [-2.57, 9.0, 29.92], [-2.58, 9.01, 27.13], [-0.0, 7.72, 27.13], [-0.0, 7.72, 24.31], [-2.57, 9.02, 24.24], [-2.54, 9.08, 21.24], [0.0, 7.72, 21.53], [1.29, 10.29, 32.64], [3.86, 9.01, 33.04], [3.86, 9.0, 30.07], [1.28, 10.29, 29.92], [1.28, 10.29, 27.13], [3.86, 9.01, 27.13], [3.9, 8.98, 24.2], [1.33, 10.27, 24.26], [1.51, 10.17, 21.35], [4.05, 8.79, 21.34], [0.0, 1.29, 32.64], [-7.72, 5.15, 33.04], [-7.72, 5.14, 30.07], [-0.0, 1.29, 29.92], [-0.0, 1.29, 27.13], [-7.72, 5.15, 27.13], [-7.72, 5.15, 24.18], [-0.02, 1.27, 24.28], [-0.03, 1.09, 21.44], [-7.73, 5.15, 21.31], [2.57, 6.43, 32.64], [-5.14, 10.29, 33.04], [-5.15, 10.29, 30.07], [2.57, 6.43, 29.92], [2.57, 6.43, 27.13], [-5.15, 10.29, 27.13], [-5.15, 10.29, 24.2], [2.56, 6.42, 24.24], [2.54, 6.35, 21.24], [-5.15, 10.29, 21.31]], "largest_force_eV_per_A": 0.022}, "run_times": ["structure search with the learned potential PET-MAD and D3 (185 atoms): 424 s on 16 vCPUs (AMD EPYC).", "r²SCAN+rVV10 relaxation of a slab in our DFT code, 8 runs (80 to 185 atoms): 95 to 3,909 s each on 16 vCPUs (AMD EPYC, Intel Xeon).", "r²SCAN+rVV10 single point of a slab in our DFT code, 3 runs (185 atoms): 486 to 748 s each on 60 vCPUs (AMD EPYC).", "r²SCAN+rVV10 single point of a slab in our DFT code, 4 runs (80 to 105 atoms): 165 to 839 s each on 16 vCPUs (AMD EPYC, Intel Xeon)."]}